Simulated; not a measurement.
{"formula": "MnTi(BO3)2", "space_group": "R-3", "property": "lattice thermal conductivity", "of": {"temperature_K": 600}, "method": {"name": "the phonons' Boltzmann equation with three-phonon, four-phonon and isotope scattering but none by spins, and wave-like tunnelling between branches, on forces from r²SCAN+U", "program": "The DFT code, phono3py 4.13 and FourPhonon 1.3, with our own scripts for the force constants", "known_error": "In our test of r²SCAN near 300 K on 44 crystals that are bonded in three dimensions, it lay typically 13% above single crystals' measured values and 50% above polycrystals', and one in ten was off by a factor of 2. None of those was a metal or a magnet, or held hydrogen."}, "notes": ["The crystal is taken as perfectly ordered, and any mixing of its elements on one kind of site, as in a solid solution, would usually lower the conductivity, and greatly if their masses differ widely.", "The conductivity is a mean over directions, for the perfect lattice as it is at 0 K, whether or not that survives to this temperature.", "The force constants were fitted to the forces in 70 randomly displaced supercells, with Born charges found by perturbation theory with PBEsol+U, on the crystal as relaxed in that, with a U of 3.9 eV on Mn.", "The strongest bonds set the cubic forces' share, which says little of a loosely held atom.", "The carriers' medians are weighted by the heat that each mode carries, and that of the free path needn't be the product of the other two. These medians follow whichever modes still carry the heat, so more scattering can raise them.", "Branches are counted from the lowest at each wavevector.", "The phonons' mesh has 1,089 wavevectors, and a listed mode's share of the heat is that of all its equivalent wavevectors together. The modes nearest Γ also stand for the longer waves that the mesh misses, so their shares, and those of the lowest frequencies, depend on the mesh.", "Tunnelling between branches is in the conductivity, and is left out of the shares of the heat and of the medians.", "The heat capacity and the diffusivity too are the vibrations' alone.", "Wavevectors q are in the reciprocal axes of the conventional cell.", "The remaining notes are on the crystal's structure and ground state.", "In our tests on oxides of divalent Mn or Ni, the gap in r²SCAN with a U was mostly too narrow, by up to 1.8 eV.", "r²SCAN+U can choose the wrong magnetic order, or give one to a crystal that really has none."], "caution": "The crystal's structure or ground state is in some doubt; see the notes after the results.", "values": {"conductivity_W_per_m_K": 4.8, "conductivity_by_axis_W_per_m_K": {"a": 5.3, "b": 5.3, "c": 3.7}, "isotopically_pure_conductivity_W_per_m_K": 4.8, "conductivity_in_100_nm_grains_W_per_m_K": 4.0, "conductivity_by_axis_within_one_100_nm_grain_W_per_m_K": {"a": 4.6, "b": 4.6, "c": 2.8}, "frequency_below_which_heat_is_carried_in_100_nm_grains_cm-1": {"50%": 122, "90%": 373}, "percent_of_heat_by_the_lowest_three_branches_in_100_nm_grains": 65, "lattice_thermal_diffusivity_mm2_per_s": 1.3, "isochoric_heat_capacity_MJ_per_m3_K": 3.67, "heat_carriers": {"median_free_path_nm": 9.7, "median_speed_km_per_s": 4.1, "median_lifetime_ps": 2.1, "percent_of_heat_capacity_that_carries_half_the_heat": 1.1}, "frequency_below_which_heat_is_carried_cm-1": {"50%": 105, "90%": 301}, "percent_of_heat_by_frequency_cm-1": {"0 to 50": 16, "50 to 100": 31, "100 to 150": 23, "150 to 200": 10, "200 to 250": 7, "250 to 300": 4, "300 to 350": 1, "350 to 400": 2, "400 to 450": 2, "450 to 500": 1, "over 500": 4}, "percent_of_heat_by_branch": {"1": 23, "2": 25, "3": 22, "4": 5, "5": 4, "6": 4, "7 to 30": 16}, "modes_that_carry_the_most_heat": [{"branch": 3, "at": "q = (1/11, 0, 0)", "equivalent_wavevectors": 6, "frequency_cm-1": 69, "speed_km_per_s": 9.2, "lifetime_ps": 5.9, "percent_of_heat": 4.9}, {"branch": 2, "at": "q = (1/11, 0, 0)", "equivalent_wavevectors": 6, "frequency_cm-1": 40, "speed_km_per_s": 5.3, "lifetime_ps": 17, "percent_of_heat": 4.9}, {"branch": 3, "at": "q = (0, 0, 1/3)", "equivalent_wavevectors": 2, "frequency_cm-1": 52, "speed_km_per_s": 6.8, "lifetime_ps": 26, "percent_of_heat": 4.5}, {"branch": 2, "at": "q = (1/11, 0, 1/3)", "equivalent_wavevectors": 6, "frequency_cm-1": 45, "speed_km_per_s": 4.3, "lifetime_ps": 23, "percent_of_heat": 3.8}, {"branch": 1, "at": "q = (0, 1/11, 1/3)", "equivalent_wavevectors": 6, "frequency_cm-1": 48, "speed_km_per_s": 4.4, "lifetime_ps": 16, "percent_of_heat": 2.7}, {"branch": 3, "at": "q = (0, 1/11, 1/3)", "equivalent_wavevectors": 6, "frequency_cm-1": 78, "speed_km_per_s": 7.6, "lifetime_ps": 4.2, "percent_of_heat": 2.2}, {"branch": 1, "at": "q = (1/11, 0, 1/3)", "equivalent_wavevectors": 6, "frequency_cm-1": 43, "speed_km_per_s": 4.3, "lifetime_ps": 12, "percent_of_heat": 2.0}, {"branch": 3, "at": "q = (1/11, 0, 1/3)", "equivalent_wavevectors": 6, "frequency_cm-1": 86, "speed_km_per_s": 8.3, "lifetime_ps": 2.6, "percent_of_heat": 1.6}], "heat_capacity_weighted_anharmonic_linewidth_percent_of_frequency": 2.9, "cubic_forces_at_classical_thermal_displacements_percent_of_harmonic": 19, "four_phonon_percent_of_heat_carrying_phonons_scattering": 11, "tunnelling_percent_of_conductivity": 12}, "structure": {"cell": {"a": 4.715, "c": 14.923}, "sites": [["Mn", "3a", 0, 0, 0], ["Ti", "3b", 0, 0, 0.5], ["B", "6c", 0, 0, 0.2437], ["O", "18f", 0.027, 0.3044, 0.2444]], "relaxed_in": "r²SCAN+U (U = 1.7 eV on Mn and 1.4 eV on Ti)", "starting_structure": "a calculated one from the Open Quantum Materials Database"}, "ground_state": {"method": "r²SCAN+U", "program": "dft", "energy_above_hull_meV_per_atom": 4, "magnetic_order": "antiferromagnetic", "kind_of_order_is_decided_in_this_method": false}, "notes_on_the_results": {"notes": ["The forces are those of the antiferromagnetic state that was calculated, at 0 K. Its spins then have less symmetry than the crystal, so the fit averages the force constants over their domains, and misses the harmonic forces by 0.8%. Heat that the spins carry is left out, and so is their scattering of phonons. That scattering would lower the lattice's part, above all where the spins are disordered. In our test at 300 K, MnF₂, MnO and MnTe, and NiO and Fe₂O₃ with a U, came out at 0.7 to 1.4 times their measured conductivities, but Cr₂O₃ at 3.4 times.", "The conductivity would be 12% higher without four-phonon scattering, and 1% higher in the relaxation-time approximation.", "Our own correction for the longest sound waves, which phono3py's mesh samples poorly, gives 11% of the conductivity.", "The grains' walls are taken to scatter every phonon. The conductivity in grains includes 0.59 W/(m K) of tunnelling, which was calculated again with the walls' scattering added to the modes' widths. The values by axis within one grain include tunnelling.", "Tunnelling isn't calculated again for the mean values without four-phonon scattering and with one isotope of each element, but is held at 0.59 W/(m K).", "By the fitted force constants, the lowest optical mode at Γ is 188 cm⁻¹, moving the atoms mostly perpendicular to c, with 65% of its kinetic energy on Mn, 22% on O and 10% on Ti; and the lowest mode of the waves that double the cell, at q = (0, 0, 3/2), is 104 cm⁻¹, moving the atoms mostly perpendicular to c, with 54% of its kinetic energy on O, 33% on Ti and 12% on B. A mode can be low because its atoms are heavy, so these shares needn't show which atom is held most loosely.", "A separate calculation of its harmonic spectrum, by frozen waves, found no imaginary mode at its own wavevectors.", "The remaining notes are on the crystal's structure and ground state.", "The magnetic order is undecided, since the lowest states are too close to rank with confidence.", "The gap depends on the order: in r²SCAN+U and on the same k-points, another state, with a net moment of 5.0 μB per formula unit, has a gap that is 0.14 eV narrower."]}, "run_times": {"this_property": ["Drawing of randomly displaced supercells: 2 s on 4 vCPUs (AMD EPYC).", "r²SCAN+U single point, 74 runs (spin-polarised): from 10 s (60 atoms, 6 k-points) to 37 s (100 atoms, 2×2×2 k-mesh) on 16 vCPUs (AMD EPYC), summing to 25 min.", "PBEsol+U single point (20 atoms, 48 k-points, spin-polarised): 17 s on 4 vCPUs (AMD EPYC).", "PBEsol+U single point (20 atoms, 216 k-points, spin-polarised): 16 s on 16 vCPUs (AMD EPYC).", "PBEsol+U relaxation (20 atoms, 48 k-points, spin-polarised, 6 steps): 13 s on 16 vCPUs (AMD EPYC).", "PBEsol+U single point with band energies, 2 runs (20 atoms, 216 k-points, spin-polarised): 23 s (bands at 75 k-points) and 32 s (bands at 194 k-points) on 16 vCPUs (AMD EPYC).", "PBEsol+U DFPT permittivity and Born charges with their ground state (20 atoms, 90 k-points, further k-points of its own for the field's response, spin-polarised): 47 s on 16 vCPUs (AMD EPYC).", "phono3py and FourPhonon, phonon Boltzmann transport with three-phonon scattering and randomly sampled four-phonon processes, after a fit of force constants to given forces (10 atoms, 1,089 three-phonon q-points): 4.0 min on 16 vCPUs (Intel Xeon).", "Together these used 8.4 vCPU-hours."]}}